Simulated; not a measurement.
{"formula": "PdNb4Se8", "space_group": "P6_3/mmc", "property": "electric field gradients and quadrupole couplings", "method": {"name": "r²SCAN", "program": "dft", "known_error": "In our tests on 74 crystals, 83 quadrupole couplings of various elements lay typically 10% from the measured ones, and within 25% four times in five, though small ones can be far off."}, "notes": ["The gradients are for atoms at rest. Vzz is the tensor's principal value of largest size. A coupling is the size of eQVzz/h, for the isotope's tabulated quadrupole moment Q (Stone, IAEA, INDC(NDS)-0833, 2021). A site's number counts its element's sites in the structure's order."], "caution": "Some of these results are doubtful; see the notes after them.", "values": {"sites": {"Pd": {"Vzz_1e21_V_per_m2": null}, "Nb1": {"Vzz_1e21_V_per_m2": -1.21, "asymmetry": 0.0, "Vzz_axis": "along c", "isotope": "93Nb", "quadrupole_coupling_size_MHz": 9.36, "highest_NQR_line_MHz": 1.56}, "Nb2": {"Vzz_1e21_V_per_m2": -4.39, "asymmetry": 0.79, "Vzz_axis": "along c", "isotope": "93Nb", "quadrupole_coupling_size_MHz": 34.0, "highest_NQR_line_MHz": 5.37}, "Se1": {"Vzz_1e21_V_per_m2": -2.22, "asymmetry": 0.0}, "Se2": {"Vzz_1e21_V_per_m2": 11.4, "asymmetry": 0.44}}}, "structure": {"cell": {"a": 7.005, "c": 12.871}, "sites": [["Pd", "2a", 0, 0, 0], ["Nb", "2b", 0, 0, 0.25], ["Nb", "6h", 0.4891, 0.9782, 0.25], ["Se", "4f", "1/3", "2/3", 0.1135], ["Se", "12k", 0.1694, 0.3388, 0.6249]], "relaxed_in": "r²SCAN", "starting_structure": "a guess, made by putting other elements into another crystal's structure, and relaxing or resizing it with learned potentials"}, "ground_state": {"method": "r²SCAN", "program": "dft", "energy_above_hull_meV_per_atom": 0, "magnetic_order": "none"}, "notes_on_the_results": {"notes": ["In 10²¹ V/m², Vzz comes out as +1.15 (asymmetry 0.00) at Pd. That isn't given as a value, since it's what is left of large parts that cancel, on which our codes have disagreed.", "At Nb1, a coarser mesh of k-points changes the gradient by 6%.", "By Löwdin's projections, Nb1's d orbitals hold 4.15 electrons, and dxy + dx²−y² − (dxz + dyz)/2 − dz² is +0.11, with z along the axis of Vzz; Nb2's d orbitals hold 4.20 electrons, and dxy + dx²−y² − (dxz + dyz)/2 − dz² is +0.02, with z along the axis of Vzz. These counts move charge from anions to cations, so they compare only between sites with like neighbours, and to about 0.03 electron. A positive imbalance makes Vzz more positive, but uneven p orbitals, which aren't counted, often outweigh it.", "At Se1 and Se2, a coarser mesh of k-points may change the gradient by up to a quarter, or by 0.04 × 10²¹ V/m² where it is small."]}, "run_times": {"this_property": ["r²SCAN single point with electric field gradients, 2 runs (26 atoms): 17 s (144 k-points) and 32 s (256 k-points) on 16 vCPUs (Intel Xeon).", "r²SCAN single point (26 atoms, 196 k-points): 16 s on 16 vCPUs (AMD EPYC).", "Together these used 17 vCPU-minutes."]}}